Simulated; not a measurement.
{"formula": "Cu2O", "space_group": "Pn-3m", "property": "a dopant's or impurity's charge states, levels and formation energy", "of": {"defect": "Au on Cu's site"}, "series": ["Guests on Cu's site in Cu2O (Pn-3m)", "Au on Cu's site in different crystals"], "results": {"r²SCAN": {"method": {"name": "r²SCAN supercell at one k-point, searched from several starting structures in PBEsol, corrected for its size, and set against HSE06's band edges, with the energies of the states that are stable or nearly so from a larger supercell of 120 atoms", "program": "VASP 6.6.1 for the supercells and the alignment of the band edges, and our DFT code for the host's permittivities, gap in HSE06 and competing phases, with our own scripts for the search, the relaxations and the size correction", "known_error": "As it's run here, against 33 measured levels of 4d and 5d metals on a site (21 in Si or Ge), this method was 0.18 eV off on average, or 14% of the gap (35% at worst), and mostly too high, where guessing mid-gap is 26% off. Any that it didn't find in the gap (5) count as at its edge. That passed our mark. The tests of the method as it's run here weren't blind: the calculation, and our rules for which values count, were refined after results on those cases had been seen, though nothing was fitted to them. Formation energies were checked only for 8 interstitial 3d metals in Si, and were 0.43 eV (16%) from measured ones on average, and mostly too low.", "formation_energies": "They are VASP's, all lowered by 0.01 eV, which is our DFT code's difference from it on single points at a charge of 0, each with its own elements. That is because VASP's PAW files here are lighter."}, "values": {"host_band_gap_in_HSE06_eV": 2.03, "stable_charges": [0], "further_charges_may_be_stable": true, "transition_levels": [], "formation_energy_with_fermi_level_at_valence_band_top_eV": {"0": 0.94}, "formation_energy_with_fermi_level_in_mid_gap_eV": 0.94, "growth_for_these_energies": {"favours_the_defect": "most", "chemical_potentials_from_elements_at_0_K_eV": {"Au": -0.17, "Cu": 0.0}, "in_equilibrium_with": ["the phases into which the crystal would decompose, in its place", "elemental Cu", "solid Cu₃Au from the Materials Project"]}}, "bader_charges": {"method": "Bader's partition of r²SCAN's density in our DFT code, on VASP's structures and spins, in units of e. They are usually much smaller than formal charges.", "by_the_cell's_charge": {"0": {"guest": 0.24, "atom_that_it_replaces": 0.57, "nearest_neighbours": [{"element": "O", "count": 2, "mean_charge": -1.08, "in_the_perfect_crystal": -1.15}]}}}, "second_code": {"method": "Our DFT code repeated the stable states in r²SCAN as single points on VASP's structures and spins, with its own PAW files and its own energies of the elements. It then searched each for a lower electronic state, with the spin free and the atoms held. The structures, the band edges, any change in a larger supercell and any hydrogen-like estimate are taken from the first calculation, so those aren't checked.", "formation_energy_from_the_elements_in_mid_gap": {"VASP_eV": 0.79, "dft_eV": 0.77, "difference_as_percent": -1.9}, "search_by_charge": {"0": "It found no state more than 0.05 eV lower."}}}, "HSE06": {"method": {"name": "HSE06 supercell at one k-point, with the atoms relaxed from where r²SCAN left them after a search in PBEsol, and corrected for its size, with r²SCAN's changes of energy in a larger supercell of 120 atoms", "program": "Our DFT code, after the semilocal runs in VASP 6.6.1, with our own scripts for the search, the relaxations and the size correction", "known_error": "As it's run here, against 33 measured levels of 4d and 5d metals on a site (21 in Si or Ge), this method was 0.12 eV off on average, or 10% of the gap (32% at worst), and mostly too high, where guessing mid-gap is 26% off. Any that it didn't find in the gap (6) count as at its edge. That passed our mark. The tests of the method as it's run here weren't blind: the calculation, and our rules for which values count, were refined after results on those cases had been seen, though nothing was fitted to them."}, "values": {"host_band_gap_eV": 2.03, "stable_charges": [0], "further_charges_may_be_stable": true, "transition_levels": []}}, "DD-RSH-CAM": {"method": {"name": "DD-RSH-CAM supercell at one k-point, with the atoms relaxed from where r²SCAN left them after a search in PBEsol, and corrected for its size, with r²SCAN's changes of energy in a larger supercell of 120 atoms", "program": "Our DFT code, after the semilocal runs in VASP 6.6.1, with our own scripts for the search, the relaxations and the size correction", "known_error": "As it's run here, against 31 measured levels of 4d and 5d metals on a site (21 in Si or Ge), this method was 0.17 eV off on average, or 13% of the gap (32% at worst), and mostly too high, where guessing mid-gap is 25% off. Any that it didn't find in the gap (6) count as at its edge. That passed our mark. It gave no value for 2 more. The tests of the method as it's run here weren't blind: the calculation, and our rules for which values count, were refined after results on those cases had been seen, though nothing was fitted to them."}, "values": {"host_band_gap_eV": 2.34, "stable_charges": [0], "further_charges_may_be_stable": true, "transition_levels": []}}}, "agreement": "The functionals r²SCAN, HSE06 and DD-RSH-CAM agree that this defect stays neutral, with no donor or acceptor level. Further charges may be stable in each. These results aren't independent: the hybrids start from r²SCAN's structures and spins, or from each other's, and try no other charge, and r²SCAN takes HSE06's band edges.", "formation_energy_from_the_elements_in_mid_gap": {"about": "The guest comes from its element at 0 K, and any atom that it replaces returns to its own, so no compound limits their chemical potentials. The Fermi level is in the middle of HSE06's gap, and each method has its own lowest charge there. The elements have r²SCAN's structures and magnetic orders in each method, but for weak moments and moves worth under 0.05 eV, and any change that r²SCAN found in a larger supercell is added in each. Unless it's noted otherwise, the r²SCAN and rev-vdW-DF2 values are VASP's, shifted by our DFT code's difference from it on single points in r²SCAN. The HSE06 value comes from the same code and supercells as its levels, with no dispersion forces. The rev-vdW-DF2 value comes from single points in VASP on r²SCAN's structures and spins, at each charge within 0.5 eV of the lowest in r²SCAN. HSE06's and rev-vdW-DF2's formation energies haven't been checked against measurements.", "r²SCAN": {"program": "VASP, shifted towards our DFT code", "charge": 0, "energy_eV": 0.77}, "HSE06": {"program": "our DFT code", "charge": 0, "energy_eV": 1.08, "by_charge_with_fermi_level_at_valence_band_top_eV": {"0": 1.08}}, "rev-vdW-DF2": {"program": "VASP, shifted towards our DFT code", "charge": 0, "energy_eV": 0.89}, "agreement": {"on_the_sign": "they agree", "spread_eV": 0.31, "spread_as_percent_of_the_mean_size": 34}}, "explaining_quantities": {"about": "These are for the first supercell, and the charges that came out stable, except those whose energy is only an estimate. Each functional relaxes from the last one's structure, and stops once it's predicted to gain under 8 meV more (16 in r²SCAN, after its first step), so distances may be a few hundredths of an Å off its own minimum, or still the last one's. One k-point can split bonds that should be equal, by as much as 6% for a soft centre in a narrow gap, and so a splitting of that size doesn't show a real distortion. A guest's move off its site may be false too. Orbitals are Kohn–Sham ones at the supercell's one k-point, which misses the band edges, and count from that functional's own valence-band top with no correction for the cell's charge, so they aren't transition levels. The nearest atoms needn't all be bonded.", "host_band_edges_on_r²SCAN's_structure_with_the_mean_potentials_aligned": {"r²SCAN": {"valence_band_top_eV": 0.0, "conduction_band_bottom_eV": 0.79}, "HSE06": {"valence_band_top_eV": -0.82, "conduction_band_bottom_eV": 1.21}}, "host_static_permittivity_in_r²SCAN_principal_values": [9.2, 9.2, 9.2], "r²SCAN": {"moments_and_shares": "within VASP's atomic spheres", "nearest_atoms_of_the_replaced_atom_Å": {"O": [1.84, 1.84]}, "by_charge": {"0": {"nearest_atoms_Å": {"O": [2.05, 2.05]}, "guest_off_its_site_Å": 0.01, "largest_move_of_a_host_atom_Å": 0.22, "the_cell's_moment_μB": 0, "highest_filled_orbital": {"eV": -0.08, "percent_on_the_guest": 2}, "lowest_empty_orbital": {"eV": 1.15, "percent_on_the_guest": 4}}}}, "HSE06": {"moments_and_shares": "Hirshfeld's and Voronoi's, in our DFT code", "nearest_atoms_of_the_replaced_atom_Å": {"O": [1.84, 1.84]}, "by_charge": {"0": {"nearest_atoms_Å": {"O": [2.01, 2.02]}, "guest_off_its_site_Å": 0.0, "largest_move_of_a_host_atom_Å": 0.18, "the_cell's_moment_μB": 0, "highest_filled_orbital": {"eV": -0.08, "percent_on_the_guest": 3}, "lowest_empty_orbital": {"eV": 2.43, "percent_on_the_guest": 3}}}}, "DD-RSH-CAM": {"moments_and_shares": "Hirshfeld's and Voronoi's, in our DFT code", "nearest_atoms_of_the_replaced_atom_Å": {"O": [1.84, 1.84]}, "by_charge": {"0": {"nearest_atoms_Å": {"O": [2.01, 2.01]}, "guest_off_its_site_Å": 0.0, "largest_move_of_a_host_atom_Å": 0.17, "the_cell's_moment_μB": 0, "highest_filled_orbital": {"eV": -0.03, "percent_on_the_guest": 4}, "lowest_empty_orbital": {"eV": 2.79, "percent_on_the_guest": 3}}}}}, "structure": {"host": {"relaxed_in": "r²SCAN", "relaxed_by": "our DFT code", "origin_choice": 2, "cell": {"a": 4.247}, "sites": [["Cu", "4b", 0, 0, 0], ["O", "2a", 0.25, 0.25, 0.25]], "starting_structure": "a measured one from the Crystallography Open Database"}, "defect_in_r²SCAN": {"supercell_vectors_Å": [[0.0, -4.247, -8.493], [-8.493, 0.0, 4.247], [-4.247, 8.493, 0.0]], "the_16_nearest_atoms_from_the_guest_by_charge_Å": {"0": [["O", 1.19, 1.18, 1.18], ["O", -1.2, -1.18, -1.18], ["Cu", -2.11, -0.01, 2.11], ["Cu", 2.1, 0.01, -2.11], ["Cu", -2.11, 2.11, -0.02], ["Cu", 2.11, -2.11, 0.01], ["Cu", 0.0, 2.12, -2.13], ["Cu", 0.0, -2.12, 2.12], ["Cu", -0.05, -2.19, -2.19], ["Cu", 0.04, 2.19, 2.19], ["Cu", 2.21, 2.19, 0.04], ["Cu", 2.21, 0.04, 2.19], ["Cu", -2.22, -0.04, -2.19], ["Cu", -2.22, -2.19, -0.04], ["O", -3.16, 1.05, 1.04], ["O", 3.16, -1.05, -1.05]]}}}, "notes": {"on all the methods": ["Charges from +4 to 0 were calculated, in a supercell of 54 atoms whose images lie 9.5 Å apart. There, at one mean-value k-point, away from Γ, VASP relaxed 15 defect structures with PBEsol, and then, with r²SCAN, the best at each charge that the defect held. A relaxation stops, often at its first step in the second functional, once it is predicted to gain under 4 meV more in the first or 8 meV in the second (16 after its first step), and that gain is counted. One that runs out of steps may have up to 50 meV left. The size correction (after Kumagai and Oba) uses a static permittivity of 9.2. Of the structures in PBEsol, 4 began from random distortions, at a charge of 0. Where PBEsol left other forms near the best there, the lowest few were relaxed in r²SCAN too. That stage found no clearly lower state that is counted.", "Only the nearest neighbours are listed, so longer bonds may be left out.", "Every value leaves out spin–orbit coupling, which in r²SCAN narrows the host's gap by 0.09 eV (11%). It is strong in the 5d shell of Au, so any level or spin that involves that shell is less sure.", "The host was relaxed with its symmetry kept. On a coarser k-mesh that both codes took, VASP's gap with the supercell's PAW files differs from our DFT code's in HSE06 by +0.007 eV (+0.4%), and in DD-RSH-CAM by +0.018 eV (+0.8%).", "DD-RSH-CAM's share of exact exchange comes from the electronic permittivity in r²SCAN, and wasn't made self-consistent. Fitted to the screening in the random-phase approximation on r²SCAN's bands, its inverse range is 1.37 Å⁻¹.", "The search can still miss a lower structure. In 91 settled defects of a random sample, twelve further random starting structures at each charge that they held lowered the least energy at some Fermi level by over 0.1 eV in 11, in r²SCAN's first supercell. The median of those falls was 0.4 eV (17% of the gap), and the largest 1.9 eV. Counting unstable charges too, 27 of 424 states fell by over 0.1 eV. This record's values include no such further random structures.", "To scale any error here, 0.1 eV is 4.9% of this crystal's gap in HSE06. The tests and other runs of ours that the methods' notes cite mostly used earlier builds of the programs."], "on r²SCAN": ["Aligned by the mean electrostatic potential, HSE06's valence-band top lies 0.82 eV below r²SCAN's, and its conduction-band bottom 0.42 eV above r²SCAN's, whose gap is 0.79 eV with the supercell's settings. Unless it is said below, a deep level stays put while those edges move, so its depth changes by that edge's shift.", "With r²SCAN, VASP also relaxed the states that are stable or nearly so in a larger supercell, of 120 atoms whose images lie 12.7 Å apart, and corrected them likewise. That changed their energies by +0.01 eV at 0. The results include those changes, while the structures are the first cell's. Any other charge takes the change of the nearest one that was repeated. Counting from the valence-band top, the first cell alone gave no level in the gap.", "The defect is neutral at every Fermi level, with no level in the gap.", "At a charge of 0, it has 2 O at 2.05 Å, where Cu had 2 O at 1.84 Å.", "These energies put the crystal 34 meV per atom above its competing phases of other formulas, so it is taken as level with them, which narrows the chemical potentials' range or fixes them.", "Where Au has a partly filled d or f shell, its levels are less sure, since r²SCAN misplaces such a shell. No run was made at a negative charge, since the search stops where PBEsol shows no level of the defect's own for more electrons, so such a state isn't ruled out.", "O₂ is taken as no richer than at 1000 K and 1 bar, and all else is at 0 K.", "The chemical potentials rest on energies at 0 K in r²SCAN, by our DFT code, of the elements, the host and any competing phases, each relaxed within its symmetry and searched for lower magnetic states in small cells. Those phases were picked from lists of known and predicted crystals by earlier calculations and learned potentials' estimates, so one may have been missed. Unmeasured cells that seem to be only the host with a little of the guest weren't counted."], "on HSE06": ["Our DFT code then relaxed the perfect cell and one of the defect's structures in HSE06, on the same lattice. The perfect cell's atoms moved by up to 0.01 Å, which gained 0.01 eV, and the defect's structures were given the same moves beforehand. The valence-band top is the perfect cell's highest level, moved by HSE06's step from its k-point to the true top, and the gap of 2.0 eV is HSE06's by our DFT code.", "At each structure's end our DFT code searched for a lower electronic state, with the net spin free. The atoms were held in that search, so it can miss a state that is lower only once they have moved. For the states that count it found none more than 0.03 eV lower.", "With r²SCAN, VASP also relaxed the states that are stable or nearly so in a larger supercell, of 120 atoms whose images lie 12.7 Å apart, and corrected them likewise. That changed their energies by +0.01 eV at 0. HSE06 wasn't run in that cell, and its energies at those charges are given the same changes. Any other charge takes the change of the nearest one that was repeated.", "The defect is neutral at every Fermi level, with no level found in the gap. No positive state was found to be stable in the gap. No negative state was found to be stable in the gap.", "Counting from the valence-band top, the study from r²SCAN's energies, in the same gap, has no level in the gap.", "At a charge of 0, it has 2 O at 2.01 Å, where Cu had 2 O at 1.84 Å.", "The defect's own relaxation in HSE06 gained 0.02 eV at 0.", "Where Au has a partly filled d or f shell, its levels are less sure, since its starting structures and spins come from semilocal functionals, and a hybrid too can misplace such a shell. No run was made at a negative charge, since the search stops where PBEsol shows no level of the defect's own for more electrons, so such a state isn't ruled out."], "on DD-RSH-CAM": ["Our DFT code then relaxed the perfect cell and one of the defect's structures in DD-RSH-CAM, on the same lattice. The perfect cell's atoms moved by up to 0.01 Å, which gained 0.01 eV, and the defect's structures were given the same moves beforehand. The valence-band top is the perfect cell's highest level, moved by DD-RSH-CAM's step from its k-point to the true top, and the gap of 2.3 eV is DD-RSH-CAM's by our DFT code. DD-RSH-CAM's share of exact exchange falls from 100% at short range to 12% at long range, which is the inverse of the crystal's electronic permittivity, and is half way between at 0.3 Å. In our tests DD-RSH-CAM gives Cu₂O its measured gap, but makes those of CuCl, CuBr and CuI 0.5 to 0.8 eV too wide.", "At each structure's end our DFT code searched for a lower electronic state, with the net spin held, since that search didn't finish in the perfect cell. The atoms were held in that search, so it can miss a state that is lower only once they have moved. For the states that count it found none more than 0.03 eV lower.", "With r²SCAN, VASP also relaxed the states that are stable or nearly so in a larger supercell, of 120 atoms whose images lie 12.7 Å apart, and corrected them likewise. That changed their energies by +0.01 eV at 0. DD-RSH-CAM wasn't run in that cell, and its energies at those charges are given the same changes. Any other charge takes the change of the nearest one that was repeated.", "The defect is neutral at every Fermi level, with no level found in the gap. No positive state was found to be stable in the gap. No negative state was found to be stable in the gap.", "Counting from the valence-band top, the study from r²SCAN's energies, in HSE06's gap of 2.0 eV, has no level in the gap.", "At a charge of 0, it has 2 O at 2.01 Å, where Cu had 2 O at 1.84 Å.", "The defect's own relaxation in DD-RSH-CAM gained 0.02 eV at 0.", "Where Au has a partly filled d or f shell, its levels are less sure, since its starting structures and spins come from semilocal functionals, and a hybrid too can misplace such a shell. No run was made at a negative charge, since the search stops where PBEsol shows no level of the defect's own for more electrons, so such a state isn't ruled out."]}, "run_times": ["HSE06 single point, with a search for lower states, in our DFT code (54 atoms): 329 s on 8 vCPUs (AMD EPYC).", "HSE06 relaxation, with a search for lower states, in our DFT code, 2 runs (54 atoms): 165 to 482 s each on 8 vCPUs (AMD EPYC).", "HSE06 band edges of the host in our DFT code (6 atoms): 7 s on 16 vCPUs (AMD EPYC).", "DD-RSH-CAM single point, with a search for lower states, in our DFT code (54 atoms): 2,139 s on 8 vCPUs (AMD EPYC).", "DD-RSH-CAM relaxation, with a search for lower states, in our DFT code, 2 runs (54 atoms): 234 to 771 s each on 8 vCPUs (AMD EPYC, Intel Xeon).", "DD-RSH-CAM band edges of the host in our DFT code (6 atoms): 8 s on 16 vCPUs (AMD EPYC).", "HSE06 single point of a reference in our DFT code, 2 runs (1 atoms): 15 to 38 s each on 8 vCPUs (AMD EPYC).", "r²SCAN single point, with a search for lower states, in our DFT code, 2 runs (54 atoms): 52 to 105 s each on 8 vCPUs (Intel Xeon).", "r²SCAN single point of a reference in our DFT code, 2 runs (1 atoms): 4 to 7 s each on 8 vCPUs (AMD EPYC, Intel Xeon)."]}